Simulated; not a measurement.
{"property": "XPS core-level shifts at a defect", "host": "β-Ga₂O₃", "formula": "Ga2O3", "space_group": "C2/m", "defect": "an interstitial H next to an interstitial O", "symbol": "H_i–O_i(+1)", "charge": 1, "series": ["Core-level shifts of the host's atoms around an interstitial guest next to an interstitial O in β-Ga₂O₃"], "method": "Every value is calculated by DFT, and not measured, in the plane-wave PAW program VASP 6.6.1. The cell has 170 sites, on a lattice from r²SCAN in our DFT code, with one mean-value k-point, a cutoff of 410 eV, a finer grid for the density than usual and the PAW files Ga_d_GW, H and O. The start is the lowest state of this charge in an earlier search of many sites, shapes and spins, in r²SCAN and HSE06. Its relaxation is in the meta-GGA r²SCAN, as a closed shell. That state's bonds, charges and core levels are used to choose at most three atoms, within 5.5 Å of the defect. On that structure, r²SCAN, the screened hybrid HSE06 and the GGA PBEsol give each one's binding energy as the difference of two total energies (ΔSCF), without and with a whole core hole. Its electron leaves the cell, the valence electrons relax, and the atoms and the other core electrons are held. The hole has no spin, and there is no spin–orbit coupling. Such an energy holds a constant of the PAW file, so only its shift is given, from a reference in the same supercell. Our own code aligns each cell with the perfect one by its far atoms' core levels, and takes out the potential of a charged defect's images, as Kumagai and Oba's point charges (Phys. Rev. B 89, 195205) in the crystal's calculated static permittivity. Bader charges are from critic2, with the smooth valence density summed in the whole density's basins, so they can differ from all-electron ones. The warm-ups start from neutral atoms' density, which in a charged cell draws a harmless warning from VASP's mixer (BRMIX).", "definitions": "A positive shift is to a higher binding energy. It's that between two peaks of one sample, with one Fermi level, in the limit of few defects. A defect that moves the Fermi level also moves all the peaks together, which isn't counted. A charged defect's own potential is counted, with no screening by free carriers or by a nearby defect of the other sign. The initial-state part is from the Kohn–Sham core level in the ground state, and the screening part is the rest, which is negative where the electrons screen the hole better than at the reference. The final state is the one that an SCF with a closed shell reached, and there are no satellites, widths or intensities. Few atoms lie beside a dilute defect, so a shift doesn't show that its peak could be seen. A small v is a vacancy.", "lab_check": "This method missed its lab check, whose mark was a mean miss of 25%. On 36 shifts of a host's atom with one or two known bonds changed, r²SCAN's mean miss was 0.63 eV, or 56% of the measured shifts' mean size (59% in HSE06 and 52% in PBEsol). Of the 34 that were measured at 0.3 eV or more, it gave 33 the right sign and 1 almost no shift, but it gave the smaller shift of Si–H in silicon the wrong sign. All are lines of O, C, Si, Ge or As, so no metal's line was checked, and none was measured at a lone defect in a bulk crystal. They are of the same bond at a surface, at an interface or in a film, where its strain, screening and charge differ. Our shift was too large in 13 of the 14 where our defect was charged (mostly O–H), and too small in 15 of the 22 where it was neutral. On 6 shifts between two forms of a guest, mostly in heavily doped or implanted samples, r²SCAN's mean miss was 2.55 eV (89%), with every sign right. Most of that miss is from two shifts in SiO₂ between forms of opposite charge, which it made about 2.5 times too large.", "known_error": "In our tests in r²SCAN, a cell about twice as large moved 35 shifts at 16 charged defects by a mean 0.02 eV (1.5% of their mean size) and at most 0.08, and 12 shifts at 6 neutral ones by a mean 0.04 eV (6%) and at most 0.15, at a deep defect in silicon. A cutoff of 600 eV with harder PAW files for the light elements moved 20 shifts by a mean 0.01 eV (0.7%). Like atoms' core levels in the perfect cells differ by up to 0.04 eV, and mostly by under 0.01, so a shift of under 0.1 eV means little. Searching 61 defects again, with three times the random moves, found a lower state at 7 of their 183 stable charges (4%).", "notes": ["H has no core level."], "lines": [{"line": "O 1s", "atom": "O3", "which": "an O that is bonded to H, and is on or near a site of its own, 1.0 Å from the nearest part of the defect", "neighbours_in_r²SCAN": "1 H at 1.02 Å, 3 Ga at 1.95 to 2.11 Å and 1 O at 2.39 Å", "Bader_charge_in_r²SCAN_e": -1.33, "against": "the line of O on the same kind of site in the perfect crystal", "shift_eV": {"r²SCAN": 2.06, "HSE06": 2.08, "PBEsol": 1.91}, "shift_from_the_mean_line_of_all_its_sites_eV": {"r²SCAN": 1.83, "HSE06": 1.85, "PBEsol": 1.69}, "agreement_between_methods": "The three methods agree on the sign. They span 0.17 eV, or 8% of their mean size.", "parts_in_r²SCAN_eV": {"initial_state": 1.75, "screening": 0.31}, "alignment_and_images_included_in_r²SCAN_eV": 0.35, "reference_sites_in_r²SCAN": [{"share": 0.33, "neighbours": "4 Ga at 1.87 to 2.08 Å", "Bader_charge_e": -1.31, "shift_from_the_mean_eV": 0.1}, {"share": 0.33, "neighbours": "3 Ga at 1.84 to 1.94 Å", "Bader_charge_e": -1.3, "shift_from_the_mean_eV": 0.12}, {"is_this_atom's": true, "share": 0.33, "neighbours": "3 Ga at 1.84 to 1.94 Å", "Bader_charge_e": -1.3, "shift_from_the_mean_eV": -0.22}]}, {"line": "O 1s", "atom": "O4", "which": "of the O at and around the defect, the one with the largest initial-state shift, which is bonded to the defect's own O", "neighbours_in_r²SCAN": "1 O at 1.43 Å and 2 Ga at 1.87 to 1.95 Å", "Bader_charge_in_r²SCAN_e": -0.71, "against": "the line of O on the same kind of site in the perfect crystal", "shift_eV": {"r²SCAN": 2.44, "HSE06": 2.54, "PBEsol": 2.37}, "shift_from_the_mean_line_of_all_its_sites_eV": {"r²SCAN": 2.22, "HSE06": 2.31, "PBEsol": 2.15}, "agreement_between_methods": "The three methods agree on the sign. They span 0.17 eV, or 7% of their mean size.", "parts_in_r²SCAN_eV": {"initial_state": 2.23, "screening": 0.21}, "alignment_and_images_included_in_r²SCAN_eV": 0.35, "reference_sites_in_r²SCAN": [{"share": 0.33, "neighbours": "4 Ga at 1.87 to 2.08 Å", "Bader_charge_e": -1.31, "shift_from_the_mean_eV": 0.1}, {"share": 0.33, "neighbours": "3 Ga at 1.84 to 1.94 Å", "Bader_charge_e": -1.3, "shift_from_the_mean_eV": 0.12}, {"is_this_atom's": true, "share": 0.33, "neighbours": "3 Ga at 1.84 to 1.94 Å", "Bader_charge_e": -1.3, "shift_from_the_mean_eV": -0.22}]}, {"line": "Ga 2p", "atom": "Ga6", "which": "of the Ga at and around the defect, the one with the largest initial-state shift, which is on or near a site of its own, 2.2 Å from the nearest part of the defect", "neighbours_in_r²SCAN": "4 O at 1.81 to 1.95 Å", "Bader_charge_in_r²SCAN_e": 1.92, "against": "the line of Ga on the same kind of site in the perfect crystal", "shift_eV": {"r²SCAN": 0.74, "HSE06": 0.76, "PBEsol": 0.69}, "shift_from_the_mean_line_of_all_its_sites_eV": {"r²SCAN": 0.79, "HSE06": 0.8, "PBEsol": 0.76}, "agreement_between_methods": "The three methods agree on the sign. They span 0.07 eV, or 10% of their mean size.", "parts_in_r²SCAN_eV": {"initial_state": 0.75, "screening": -0.01}, "alignment_and_images_included_in_r²SCAN_eV": 0.34, "reference_sites_in_r²SCAN": [{"is_this_atom's": true, "share": 0.5, "neighbours": "4 O at 1.84 to 1.87 Å", "Bader_charge_e": 1.91, "shift_from_the_mean_eV": 0.04}, {"share": 0.5, "neighbours": "6 O at 1.94 to 2.08 Å", "Bader_charge_e": 2.0, "shift_from_the_mean_eV": -0.04}]}], "structure_in_r²SCAN": {"shape": "One H lies between the sites, with 1 O at 1.02 Å. One O lies 0.88 Å from a 3-fold site of O, with 1 O at 1.43 Å, 1 H at 1.48 Å and 1 Ga at 1.92 Å. Those two atoms are 1.48 Å apart. Of the host's other atoms, these have drawn apart: Ga–O from 1.94 to 2.75 Å. The site of O that holds O and O is of kind 3 of 3, which has 3 Ga at 1.84 to 1.94 Å in the perfect crystal.", "largest_force_eV_per_Å": 0.03, "triplet_above_the_closed_shell_at_this_structure_and_k_point_eV": 3.57, "nearest_and_most_shifted_atoms": {"columns": "atom, x, y and z (Å from the defect's middle), Bader charge (e), and initial-state shift (eV; Ga 2p and O 1s) from its own site in the perfect crystal, or for one of the defect's own atoms from its reference", "rows": ["H1 0.468 0.317 -0.476 +0.66 –", "O2 -0.468 -0.317 0.476 -0.71 +1.68", "O3 1.429 0.586 -0.668 -1.33 +1.75", "O4 -1.214 -1.499 0.151 -0.71 +2.23", "Ga5 -1.423 0.709 1.782 +2.00 +0.36", "Ga6 1.909 0.574 1.222 +1.92 +0.75", "Ga7 1.783 -1.030 -1.984 +2.00 +0.64", "O8 0.553 0.657 2.478 -1.30 +0.24", "Ga9 -1.708 -1.053 -1.599 +1.92 +0.63", "O10 -0.160 -0.950 -2.594 -1.31 +0.53", "O11 -1.039 2.182 0.532 -1.30 +0.19", "Ga12 1.732 2.136 -1.943 +2.00 +0.50", "O13 -0.175 2.038 -2.533 -1.31 +0.39", "Ga14 -1.536 2.079 -1.234 +1.91 +0.39", "Ga15 -1.449 -2.616 1.733 +2.01 +0.38", "O16 -1.567 -0.944 2.986 -1.30 +0.56"]}, "primitive_cell_Å": ["0.0000 3.0398 0.0000", "-1.3888 0.0000 5.6410", "6.1283 -1.5199 0.0022"], "supercell_matrix": [[-2, -2, -1], [-4, 1, 0], [1, -1, -2]], "nearest_image_Å": 12.6}, "run_times": ["r²SCAN relaxation in VASP, with core levels and a triplet's single point (172 atoms): 3,092 s on 16 vCPUs (AMD EPYC).", "r²SCAN relaxation of the perfect cell in VASP, with core levels (170 atoms): 1,010 s on 16 vCPUs (AMD EPYC).", "r²SCAN single point in VASP, and its Bader charges in critic2, 2 runs (170 to 172 atoms): 614 to 717 s each on 16 vCPUs (AMD EPYC).", "r²SCAN single points without a core hole and with each, in VASP, from a semilocal warm-up, 3 runs (170 to 172 atoms): 1,488 to 2,180 s each on 16 vCPUs (AMD EPYC).", "HSE06 single point without a core hole, in VASP, from a semilocal warm-up, 2 runs (170 to 172 atoms): 2,408 to 4,004 s each on 16 vCPUs (AMD EPYC).", "HSE06 single point with a core hole, in VASP, from a semilocal warm-up, 8 runs (170 to 172 atoms): 2,048 to 4,888 s each on 16 vCPUs (AMD EPYC, Intel Xeon).", "PBEsol single points without a core hole and with each, in VASP, from a semilocal warm-up, 3 runs (170 to 172 atoms): 679 to 742 s each on 16 vCPUs (AMD EPYC, Intel Xeon).", "PBEsol single point without a core hole, in VASP, from a semilocal warm-up (170 atoms): 371 s on 16 vCPUs (AMD EPYC)."]}